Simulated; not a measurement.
{"formula": "Ca2Ag3AuGa4", "space_group": "P-4m2", "property": "relaxed structure and formation energy", "method": {"name": "r²SCAN", "program": "dft", "known_error": "On alloys and other crystals with few anions or none in our tests, it missed measured formation enthalpies by 0.05 eV per atom and volumes by 1.5% on average. Its competing phases and elements may have used any of our builds. Put on one zero, their energies agreed within 0.13 meV per atom in nine of ten, but about one magnetic run in fifty ended in another state."}, "notes": ["A learned potential took the relaxation's first steps, and DFT finished it. No distortion of lower symmetry was looked for, except any that an order of spins or orbitals brings, so the crystal may be unstable against one.", "The values with spin–orbit coupling rest on a further run, with no atom moved. All the others leave it out.", "The hull is built from a list of measured and predicted phases of these elements, in the same method. Most of those were relaxed by a learned potential and then loosely by DFT, which in a few left the potential's cell as it was.", "In our tests the cohesive energies of 22 transition metals missed by 0.4 eV per atom on average, and a compound carries its elements' errors in proportion.", "The states at the Fermi level are averaged over about 0.1 eV.", "A label such as Ag1 counts that element's sites, in the structure's order.", "The formation energy is relative to fcc Ca, fcc Ag, fcc Au and α-Ga.", "Our list of phases has no other structure of this formula, so none was compared."], "structure": {"cell": {"a": 4.309, "c": 11.016}, "sites": [["Ca", "2g", 0, 0.5, 0.2485], ["Ag", "1a", 0, 0, 0], ["Ag", "2g", 0, 0.5, 0.6384], ["Au", "1b", 0.5, 0.5, 0], ["Ga", "1c", 0.5, 0.5, 0.5], ["Ga", "1d", 0, 0, 0.5], ["Ga", "2g", 0, 0.5, 0.8681]], "relaxed_in": "r²SCAN", "before_relaxation": {"source": "a calculated one from the Alexandria database", "space_group": "P-4m2", "cell": {"a": 4.272, "c": 11.545}, "sites": [["Ca", "2g", 0, 0.5, 0.2477], ["Ag", "1a", 0, 0, 0], ["Ag", "2g", 0, 0.5, 0.6423], ["Au", "1b", 0.5, 0.5, 0], ["Ga", "1c", 0.5, 0.5, 0.5], ["Ga", "1d", 0, 0, 0.5], ["Ga", "2g", 0, 0.5, 0.8634]]}}, "values": {"formation_energy_eV_per_atom": -0.356, "energy_above_hull_meV_per_atom": 85, "cohesive_energy_eV_per_atom": 3.11, "band_gap_eV": 0.0, "states_at_fermi_level_per_eV_per_atom": 0.4, "unenhanced_sommerfeld_coefficient_mJ_per_K2_per_mol_of_atoms": 0.95, "density_g_per_cm3": 7.14, "volume_Å3_per_atom": 20.46, "magnetic_order": "none", "formation_energy_with_spin_orbit_eV_per_atom": -0.361, "band_gap_with_spin_orbit_eV": 0.0, "states_at_fermi_level_with_spin_orbit_per_eV_per_atom": 0.4, "dimensions_of_bonding": 3, "is_polar": false, "nearest_neighbours_Å": {"Ag–Ga": 2.53, "Au–Ga": 2.6, "Ca–Ag": 3.29}, "neighbours": {"Ca": "6 Ag (4 at 3.29 and 2 at 3.48 Å), 8 Ga (4 at 3.31 and 4 at 3.51 Å) and 2 Au at 3.48 Å", "Ag1": "4 Ga at 2.60 Å, 4 Au at 3.05 Å and 4 Ca at 3.48 Å [distorted cuboctahedron]", "Ag2": "5 Ga (1 at 2.53 and 4 at 2.64 Å) and 4 Ca at 3.29 Å", "Au": "4 Ga at 2.60 Å, 4 Ag at 3.05 Å and 4 Ca at 3.48 Å [distorted cuboctahedron]", "Ga1 and Ga2": "4 Ag at 2.64 Å, 4 Ga at 3.05 Å and 4 Ca at 3.51 Å [distorted cuboctahedron]", "Ga3": "3 Ag (1 at 2.53 and 2 at 2.60 Å), 2 Au at 2.60 Å and 4 Ca at 3.31 Å"}, "lowest_mixture_of_other_formulas": [{"formula": "Ca3Ag3Ga8", "space_group": "Immm", "share_of_atoms": 0.467, "formation_energy_eV_per_atom": -0.429, "structure_is_from": "OQMD"}, {"formula": "CaAuGa", "space_group": "Imm2", "share_of_atoms": 0.25, "formation_energy_eV_per_atom": -0.776, "structure_is_by_analogy": true}, {"formula": "Ag", "share_of_atoms": 0.2}, {"formula": "CaAuGa3", "space_group": "Cmcm", "share_of_atoms": 0.083, "formation_energy_eV_per_atom": -0.56, "structure_is_by_analogy": true}], "energy_above_that_mixture_meV_per_atom": 85}, "notes_on_the_results": {"notes": ["The CaAuGa in the mixture lies 7 meV per atom below a measured form, which is in space group Pnma (COD 1510615).", "No lower state came from starting with parallel spins."]}, "run_times": {"relaxation_and_ground_state": ["The learned potential PET-MAD, first guess at the structure, which DFT may not use (10 atoms): 14 s on 4 vCPUs (AMD EPYC).", "r²SCAN single point, 5 runs (10 atoms): from 13 s (64 k-points, spin-polarised) to 42 s (432 k-points) on 4 vCPUs (Intel Xeon), summing to 1.9 min.", "r²SCAN relaxation, 2 runs (10 atoms): 14 s (196 k-points, 6 steps) and 36 s (432 k-points, 5 steps) on 16 vCPUs (Intel Xeon).", "r²SCAN single point with band energies (10 atoms, 256 k-points, bands at 121 k-points): 20 s on 16 vCPUs (Intel Xeon).", "r²SCAN single point with density of states (10 atoms, 147 k-points, 1,176-point k-mesh for the density of states): 28 s on 16 vCPUs (Intel Xeon).", "r²SCAN+SOC single point with density of states (10 atoms, 147 k-points, 1,176-point k-mesh for the density of states): 67 s on 16 vCPUs (Intel Xeon).", "Together these used 53 vCPU-minutes."]}}